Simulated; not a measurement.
{"material": "amorphous SiO₂/largely crystalline HfO₂ with an oxide layer of 75% Dy and 25% Na", "family": "dipole layers between amorphous silica and largely crystalline hafnia", "design": {"dopant": "Na", "codopant": "Dy", "share": 75}, "added_cations_1e14_per_cm2": {"Dy": 5.44, "Na": 1.81}, "method": "Learned potentials made this structure. NEP89 quenched the two films, and PET-MAD relaxed them, and then, with every mass set to 25 u, melted the middle of the stack at 5000 K, held it at 3200 K for 4.5 ps, cooled it to 1400 K in 9 ps and then to 100 K, and relaxed it. r²SCAN in our DFT code at 500 eV (PAW, Γ point, dipole correction) then relaxed it for up to 12 steps, towards 0.12 eV/Å. Atoms tagged 0 stayed where the potentials put them, and those tagged 2 moved as one body. The undoped stacks' and crystalline oxides' values were calculated beforehand in our DFT code, with the same PAW files. A threshold shift is the vacuum step of a blank, which is the same stack with a layer of HfO₂, less this stack's. The learned potential is poor for open 4f shells, so it melted Y in place of Dy, and only the DFT relaxation tells the two apart. There Dy is trivalent, with its 4f electrons held in the core, so their levels are left out of the gap.", "check_against_measurements": "This method missed its check: for six elements, differences between mean shifts were 0.32 V off, where 0.25 was allowed and predicting no change gives 0.44. That supports a large change's direction, and not its size. The other quantities are unchecked. Measured with Dy alone, in other stacks: about −0.25 V from a 1 nm cap, of which an unknown share reached the interface (Van Elshocht et al., Journal of Vacuum Science and Technology B 27, 209, 2009). No measured shift was compared for Na.", "limits": "There is no silicon channel, gate metal or fixed charge, and the layer was put at the interface by hand. The potentials have no explicit long-range electrostatics. PET-MAD's energies favour large dipoles more than r²SCAN's do, so it probably exaggerates differences between layers. The slab's free faces can set its gap. The melt's height is fixed by an assumed volume for each oxide, which the added thickness mostly repeats.", "note": "This is one small glass. Its step scatters from glass to glass by 0.6 to 1.2 V, depending on the layer, so only the mean of many is a prediction. A state's shares are as our DFT code divides it among the atoms, and another division would give other shares.", "caution": "Some of these results are doubtful; see the notes after them.", "zero_of_the_shifts": "The blank only adds HfO₂ to HfO₂, which should shift nothing, yet its vacuum step lies 0.26 ± 0.05 V from that of the stack with no layer, for an unknown cause. So the zero of these shifts is unsure by about that much, and those from the blank were mostly more negative than the measured ones.", "threshold_shift_of_all_cells_V": {"mean": -0.84, "standard_error": 0.089, "cells": 127, "mean_from_the_stack_with_no_layer": -0.579}, "r2SCAN": {"vacuum_step_hafnia_less_silica_eV": -0.88, "slab_gap_eV": 3.741, "highest_filled_state_shares": {"O": 0.95, "Si": 0.01, "Hf": 0.03, "Dy": 0.01, "Na": 0.0}, "lowest_empty_state_shares": {"O": 0.41, "Si": 0.0, "Hf": 0.59, "Dy": 0.01, "Na": 0.0}, "threshold_shift_V": -0.795, "largest_force_left_eV_per_angstrom": 0.152, "dopants": {"Dy": {"effective_coordination_number": 5.19, "oxygen_bond_angstrom": 2.251, "share_of_its_oxygens_on_Si": 0.36, "share_of_its_oxygens_on_Hf": 0.8}, "Na": {"effective_coordination_number": 4.55, "oxygen_bond_angstrom": 2.507, "share_of_its_oxygens_on_Si": 1.0, "share_of_its_oxygens_on_Hf": 0.29}}, "Si_O_Si_bridges": 41, "oxygens_on_one_Si": 14, "O_O_bonds": 0}, "structure_from_the_learned_potentials": {"cell_angstrom": [10.5, 10.5, 29.0], "elements": "O O O Si O O O Si Si Si O O O O Si O O O O O O O O O O Si Si O O O Si Si O Si O O Si O O O Si Si Si O Si O O Si O O O O O O O O Si O Si O O Si Si O Si O Si Si O Si O O O Hf O O Hf O O Hf O O O Hf O O Hf Hf Hf O O Hf Hf O O O Hf Hf O O O O O O O Hf O Hf Hf Hf O O O O O O O Hf O O Hf O O Hf O Hf O O O Hf Hf O Hf O O O O O O O O Hf Hf O Dy O O Dy Dy O O Na O O O Dy O Dy O Na Dy O", "tags": "100111011010110110000010100110101110001000001010011100100010110000110111221221111112122221112211212222122111121212221111221121111111212112222121111111111111111111", "positions_angstrom": [[6.69, 1.455, 12.128], [8.244, 7.063, 5.182], [1.873, 1.411, 7.001], [7.809, 4.394, 17.362], [6.798, 3.476, 16.44], [2.22, 6.359, 10.225], [1.326, 9.439, 7.27], [6.718, 6.422, 10.74], [9.726, 2.618, 9.637], [7.905, 9.722, 8.478], [4.456, 3.643, 12.865], [9.821, 8.393, 6.46], [5.943, 7.841, 10.497], [9.409, 7.728, 14.342], [4.308, 3.884, 6.39], [0.32, 5.528, 14.486], [5.898, 2.977, 9.971], [9.495, 9.501, 8.807], [7.973, 9.884, 5.267], [5.726, 4.216, 5.667], [7.394, 2.097, 5.534], [3.8, 10.243, 7.496], [7.909, 6.666, 11.807], [7.485, 3.846, 7.584], [7.326, 5.826, 9.349], [7.238, 3.66, 5.971], [0.405, 1.994, 6.751], [0.333, 2.262, 10.782], [2.99, 5.669, 12.482], [1.698, 5.361, 7.737], [3.017, 9.812, 11.172], [2.68, 9.256, 8.118], [3.546, 4.017, 10.437], [0.61, 1.292, 12.145], [8.308, 2.056, 10.144], [7.784, 0.582, 7.597], [1.443, 4.853, 6.207], [3.001, 4.612, 5.696], [0.666, 7.013, 12.356], [8.394, 4.509, 5.192], [8.338, 4.94, 8.442], [3.43, 1.327, 7.391], [1.965, 6.646, 8.676], [0.536, 7.417, 8.733], [6.129, 9.355, 11.061], [4.382, 4.26, 7.994], [9.445, 4.25, 9.465], [0.031, 8.687, 7.863], [7.431, 8.528, 7.439], [2.428, 9.655, 9.661], [2.009, 0.392, 11.853], [4.641, 10.064, 11.147], [0.649, 3.451, 6.114], [0.347, 5.81, 5.403], [7.117, 9.935, 9.864], [4.195, 2.248, 6.303], [9.213, 5.822, 5.718], [9.158, 5.789, 7.345], [4.169, 4.74, 11.744], [9.852, 1.128, 5.87], [2.865, 8.346, 11.891], [0.382, 7.052, 14.011], [8.248, 0.815, 6.043], [3.086, 7.684, 8.058], [8.273, 8.459, 6.024], [10.147, 2.132, 8.146], [2.192, 6.898, 11.746], [4.464, 3.292, 9.32], [3.798, 1.894, 8.863], [7.07, 2.624, 11.073], [9.78, 0.381, 12.418], [5.442, 5.613, 11.343], [9.27, 0.996, 21.542], [5.346, 9.832, 22.243], [2.866, 1.753, 18.326], [4.073, 2.69, 23.44], [5.546, 6.153, 21.93], [1.459, 8.029, 14.7], [9.634, 7.92, 21.055], [9.909, 3.772, 19.178], [1.727, 7.156, 19.975], [7.942, 3.688, 18.791], [8.599, 8.306, 18.146], [2.966, 7.716, 23.187], [6.325, 0.483, 14.833], [1.178, 4.366, 21.747], [5.44, 2.62, 21.9], [7.9, 0.953, 23.078], [0.508, 6.362, 21.73], [9.133, 0.051, 15.25], [2.899, 9.675, 18.617], [5.09, 2.685, 17.191], [2.726, 4.369, 23.05], [3.527, 9.67, 23.635], [9.176, 3.767, 21.208], [7.295, 6.986, 20.855], [0.108, 2.564, 22.007], [1.036, 0.819, 18.457], [6.145, 8.101, 22.732], [6.994, 5.94, 23.428], [3.932, 4.273, 21.404], [6.46, 4.338, 21.523], [9.352, 4.467, 16.815], [8.86, 9.474, 23.04], [1.272, 8.311, 22.277], [6.857, 7.276, 18.884], [5.184, 9.39, 20.096], [2.216, 8.636, 16.456], [1.057, 5.176, 16.47], [8.121, 7.575, 22.602], [1.264, 3.296, 15.896], [9.269, 2.623, 23.56], [0.328, 7.345, 17.015], [1.595, 2.699, 23.612], [1.696, 6.124, 23.491], [1.25, 0.707, 22.072], [3.02, 7.174, 17.572], [5.703, 9.724, 16.209], [6.961, 9.276, 12.483], [5.098, 6.444, 19.663], [10.357, 9.803, 21.479], [4.0, 7.743, 21.529], [5.518, 8.164, 17.703], [4.338, 0.555, 19.355], [6.284, 0.01, 23.818], [7.869, 0.58, 13.556], [2.837, 5.402, 15.568], [5.437, 0.653, 17.634], [0.244, 9.748, 19.529], [10.416, 7.603, 19.024], [3.654, 7.875, 19.431], [7.319, 8.545, 15.675], [8.032, 4.266, 22.925], [1.212, 4.557, 18.372], [6.563, 0.892, 21.514], [9.913, 5.827, 19.71], [8.307, 2.422, 14.206], [6.794, 2.705, 23.408], [9.424, 5.999, 22.938], [3.95, 0.894, 21.564], [4.151, 5.981, 23.449], [9.3, 8.824, 16.167], [2.825, 1.089, 23.211], [0.802, 2.378, 20.0], [4.72, 6.066, 16.519], [4.963, 2.439, 19.668], [10.09, 1.96, 17.789], [7.23, 7.31, 13.8], [9.977, 2.164, 15.558], [4.276, 4.354, 17.807], [6.068, 5.721, 14.639], [9.454, 4.842, 11.972], [3.943, 9.135, 15.614], [4.4, 2.775, 15.4], [7.044, 5.836, 17.516], [2.946, 3.744, 19.462], [0.743, 10.015, 16.834], [6.348, 3.52, 14.047], [0.951, 2.249, 13.413], [9.438, 8.828, 11.339], [2.661, 3.587, 14.269], [7.407, 3.894, 11.991]]}, "structure_after_r2SCAN": {"cell_angstrom": [10.5, 10.5, 29.0], "elements": "O O O Si O O O Si Si Si O O O O Si O O O O O O O O O O Si Si O O O Si Si O Si O O Si O O O Si Si Si O Si O O Si O O O O O O O O Si O Si O O Si Si O Si O Si Si O Si O O O Hf O O Hf O O Hf O O O Hf O O Hf Hf Hf O O Hf Hf O O O Hf Hf O O O O O O O Hf O Hf Hf Hf O O O O O O O Hf O O Hf O O Hf O Hf O O O Hf Hf O Hf O O O O O O O O Hf Hf O Dy O O Dy Dy O O Na O O O Dy O Dy O Na Dy O", "tags": "100111011010110110000010100110101110001000001010011100100010110000110111221221111112122221112211212222122111121212221111221121111111212112222121111111111111111111", "positions_angstrom": [[6.708, 1.444, 12.03], [8.244, 7.063, 5.182], [1.873, 1.411, 7.001], [8.021, 4.529, 17.129], [7.145, 3.693, 16.044], [2.258, 6.316, 10.196], [1.326, 9.439, 7.27], [6.744, 6.369, 10.707], [9.751, 2.617, 9.634], [7.905, 9.722, 8.478], [4.493, 3.578, 12.908], [9.821, 8.393, 6.46], [5.919, 7.769, 10.485], [9.545, 7.655, 14.216], [4.308, 3.884, 6.39], [0.387, 5.394, 14.475], [5.943, 2.954, 9.877], [9.495, 9.501, 8.807], [7.973, 9.884, 5.267], [5.726, 4.216, 5.667], [7.394, 2.097, 5.534], [3.8, 10.243, 7.496], [8.015, 6.656, 11.667], [7.485, 3.846, 7.584], [7.293, 5.827, 9.28], [7.238, 3.66, 5.971], [0.405, 1.994, 6.751], [0.356, 2.299, 10.799], [3.148, 5.754, 12.466], [1.698, 5.361, 7.737], [3.046, 9.794, 11.133], [2.68, 9.256, 8.118], [3.611, 3.99, 10.485], [0.684, 1.235, 12.083], [8.347, 1.983, 10.069], [7.784, 0.582, 7.597], [1.443, 4.853, 6.207], [3.001, 4.612, 5.696], [0.705, 6.849, 12.277], [8.394, 4.509, 5.192], [8.338, 4.94, 8.442], [3.43, 1.327, 7.391], [1.965, 6.646, 8.676], [0.536, 7.417, 8.733], [6.13, 9.288, 11.015], [4.382, 4.26, 7.994], [9.438, 4.244, 9.464], [0.031, 8.687, 7.863], [7.431, 8.528, 7.439], [2.411, 9.66, 9.646], [2.122, 0.437, 11.795], [4.662, 10.012, 11.109], [0.649, 3.451, 6.114], [0.347, 5.81, 5.403], [7.082, 9.902, 9.83], [4.195, 2.248, 6.303], [9.213, 5.822, 5.718], [9.158, 5.789, 7.345], [4.222, 4.709, 11.81], [9.852, 1.128, 5.87], [2.818, 8.352, 11.848], [0.479, 6.89, 13.935], [8.248, 0.815, 6.043], [3.086, 7.684, 8.058], [8.273, 8.459, 6.024], [10.147, 2.132, 8.146], [2.256, 6.858, 11.713], [4.478, 3.289, 9.318], [3.798, 1.894, 8.863], [7.112, 2.591, 10.966], [9.892, 0.25, 12.225], [5.539, 5.516, 11.369], [9.383, 0.766, 21.221], [5.46, 9.602, 21.922], [2.898, 1.411, 18.266], [4.186, 2.46, 23.12], [5.659, 5.923, 21.609], [1.686, 7.756, 14.54], [9.723, 7.71, 20.767], [9.99, 3.606, 18.869], [1.769, 6.962, 19.656], [7.86, 3.501, 18.39], [8.65, 8.311, 17.97], [3.079, 7.485, 22.866], [6.493, 0.444, 14.631], [1.291, 4.136, 21.426], [5.553, 2.39, 21.579], [8.013, 0.723, 22.758], [0.622, 6.132, 21.409], [9.251, 0.01, 15.024], [3.083, 9.35, 18.269], [5.85, 2.644, 17.322], [2.839, 4.139, 22.729], [3.64, 9.44, 23.314], [9.253, 3.522, 20.881], [7.368, 6.809, 20.518], [0.221, 2.334, 21.686], [1.016, 0.674, 18.196], [6.259, 7.871, 22.411], [7.108, 5.71, 23.107], [4.045, 4.043, 21.084], [6.574, 4.108, 21.202], [9.612, 4.533, 16.845], [8.973, 9.244, 22.72], [1.385, 8.081, 21.956], [6.81, 7.447, 18.667], [5.44, 9.093, 19.717], [2.357, 8.575, 16.244], [1.417, 5.106, 16.292], [8.234, 7.344, 22.281], [1.42, 3.147, 15.875], [9.382, 2.393, 23.239], [0.38, 7.33, 16.794], [1.708, 2.469, 23.292], [1.81, 5.894, 23.17], [1.363, 0.477, 21.751], [3.009, 6.843, 17.168], [5.746, 9.698, 15.918], [6.992, 9.216, 12.406], [5.172, 6.276, 19.275], [10.471, 9.573, 21.158], [4.113, 7.513, 21.208], [5.462, 7.996, 17.249], [4.467, 0.286, 19.032], [6.397, -0.22, 23.497], [8.004, 0.519, 13.345], [3.168, 4.954, 15.344], [5.712, 0.503, 17.452], [0.367, 9.536, 19.215], [10.401, 7.395, 18.745], [3.642, 7.558, 19.091], [7.422, 8.536, 15.474], [8.145, 4.036, 22.605], [1.396, 4.415, 18.198], [6.676, 0.662, 21.193], [10.0, 5.608, 19.482], [8.48, 2.362, 13.922], [6.907, 2.475, 23.088], [9.538, 5.769, 22.617], [4.063, 0.664, 21.244], [4.264, 5.751, 23.128], [9.377, 8.8, 15.986], [2.939, 0.859, 22.89], [0.833, 2.204, 19.686], [4.956, 5.822, 16.325], [5.178, 2.169, 19.373], [10.062, 1.816, 17.535], [7.348, 7.266, 13.668], [10.113, 2.104, 15.302], [4.617, 4.111, 17.686], [6.183, 5.684, 14.431], [9.569, 4.794, 11.892], [3.908, 9.366, 15.337], [4.921, 2.498, 15.559], [7.263, 5.937, 17.359], [3.098, 3.46, 19.141], [0.87, 9.964, 16.516], [6.513, 3.445, 13.897], [1.032, 2.054, 13.44], [9.604, 8.598, 11.254], [3.069, 2.936, 14.518], [7.514, 3.866, 11.843]]}, "notes_on_the_results": {"known_limit": "Where our DFT code holds a lanthanide's 4f shell in the core, it uses pslibrary's PAW files with an added f projector. That projector was set by agreement with VASP, so a repeat in VASP isn't wholly independent. "}, "run_times": ["melt and quench of 2 cells with the learned potential PET-MAD, 64 runs (162 atoms): 2,286 to 7,151 s each on 4 vCPUs (AMD EPYC, Intel Xeon).", "r²SCAN relaxation in our DFT code, 127 runs (162 atoms): 120 to 1,140 s each on 16 vCPUs (AMD EPYC, Intel Xeon).", "HSE06 single point in our DFT code, 4 runs (162 atoms): 818 to 1,476 s each on 16 vCPUs (Intel Xeon)."]}